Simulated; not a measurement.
{"material": "amorphous SiO₂/largely crystalline HfO₂ with an oxide layer of 50% Ba and 50% Y", "family": "dipole layers between amorphous silica and largely crystalline hafnia", "design": {"dopant": "Y", "codopant": "Ba", "share": 50}, "added_cations_1e14_per_cm2": {"Ba": 3.63, "Y": 3.63}, "method": "Learned potentials made this structure. NEP89 quenched the two films, and PET-MAD relaxed them, and then, with every mass set to 25 u, melted the middle of the stack at 5000 K, held it at 3200 K for 4.5 ps, cooled it to 1400 K in 9 ps and then to 100 K, and relaxed it. r²SCAN at 500 eV (PAW, Γ point, dipole correction) then relaxed it for up to 12 steps, towards 0.12 eV/Å. Atoms tagged 0 stayed where the potentials put them, and those tagged 2 moved as one body. The undoped stacks' and crystalline oxides' values were calculated beforehand in the DFT code, with the same PAW files. A threshold shift is the vacuum step of a blank, which is the same stack with a layer of HfO₂, less this stack's.", "check_against_measurements": "This method missed its check: for six elements, differences between mean shifts were 0.32 V off, where 0.25 was allowed and predicting no change gives 0.44. That supports a large change's direction, and not its size. The other quantities are unchecked. No measured shift was compared for Ba. Measured with Y alone, in other stacks: −0.14 V for 0.1 nm of its oxide, and −0.22 V for 0.7 nm (Zheng et al., IEEE Transactions on Electron Devices, 2022).", "limits": "There is no silicon channel, gate metal or fixed charge, and the layer was put at the interface by hand. The potentials have no explicit long-range electrostatics. PET-MAD's energies favour large dipoles more than r²SCAN's do, so it probably exaggerates differences between layers. The slab's free faces can set its gap. The melt's height is fixed by an assumed volume for each oxide, which the added thickness mostly repeats.", "note": "This is one small glass. Its step scatters from glass to glass by 0.6 to 1.2 V, depending on the layer, so only the mean of many is a prediction. A state's shares are as the DFT code divides it among the atoms, and another division would give other shares.", "zero_of_the_shifts": "The blank only adds HfO₂ to HfO₂, which should shift nothing, yet its vacuum step lies 0.26 ± 0.05 V from that of the stack with no layer, for an unknown cause. So the zero of these shifts is unsure by about that much, and those from the blank were mostly more negative than the measured ones.", "threshold_shift_of_all_cells_V": {"mean": -1.091, "standard_error": 0.063, "cells": 128, "mean_from_the_stack_with_no_layer": -0.827}, "r2SCAN": {"vacuum_step_hafnia_less_silica_eV": -0.896, "slab_gap_eV": 3.798, "highest_filled_state_shares": {"O": 0.94, "Si": 0.0, "Hf": 0.02, "Y": 0.03, "Ba": 0.01}, "lowest_empty_state_shares": {"O": 0.67, "Si": 0.09, "Hf": 0.02, "Y": 0.12, "Ba": 0.1}, "threshold_shift_V": -0.749, "largest_force_left_eV_per_angstrom": 0.077, "dopants": {"Ba": {"effective_coordination_number": 5.34, "oxygen_bond_angstrom": 2.694, "share_of_its_oxygens_on_Si": 0.42, "share_of_its_oxygens_on_Hf": 0.53}, "Y": {"effective_coordination_number": 4.82, "oxygen_bond_angstrom": 2.229, "share_of_its_oxygens_on_Si": 0.29, "share_of_its_oxygens_on_Hf": 0.65}}, "Si_O_Si_bridges": 45, "oxygens_on_one_Si": 6, "O_O_bonds": 0}, "structure_from_the_learned_potentials": {"cell_angstrom": [10.5, 10.5, 30.0], "elements": "O O O O O O Si Si Si O O O Si O Si Si Si Si O O O O O Si O O O Si O O Si O O O Si O O O Si O O Si O O O O O Si Si O Si O O O O O Si O O Si O Si O Si Si Si O O Si O O O O Hf Hf O Hf Hf O O Hf O O O Hf O O O O O O O Hf O Hf O O O O O Hf Hf O O O Hf Hf Hf O Hf O Hf O O O Hf O Hf O O O O O Hf O O O O O Hf O O Hf O Hf O O O Hf O O Hf Hf O O Y O O Ba Ba O Y O Ba O Y Ba Y O O O O", "tags": "110011000000110100011000011101011011011011000001000010111000010101010111122221121222212121222121212221222112111121121212212111122212111111112212111111111111111111", "positions_angstrom": [[0.95, 5.891, 12.183], [3.155, 5.054, 10.888], [2.245, 6.961, 6.225], [9.739, 0.756, 5.438], [0.559, 1.307, 11.192], [7.183, 10.181, 10.269], [4.377, 3.445, 7.006], [8.325, 4.834, 6.786], [2.793, 5.748, 7.153], [3.972, 4.904, 6.374], [1.731, 2.239, 9.076], [9.006, 8.667, 5.766], [6.236, 1.933, 13.466], [2.453, 9.19, 14.79], [6.05, 4.673, 9.014], [7.923, 0.488, 11.424], [5.438, 9.182, 6.842], [8.047, 7.608, 6.563], [8.058, 1.578, 7.209], [2.1, 1.178, 13.972], [3.288, 7.357, 11.085], [2.16, 9.079, 7.975], [0.265, 2.458, 7.014], [9.608, 6.411, 8.797], [4.755, 3.789, 8.566], [7.067, 4.083, 10.138], [7.33, 6.553, 18.658], [0.28, 10.252, 11.419], [3.973, 8.956, 6.167], [8.985, 4.376, 12.1], [6.451, 1.424, 7.086], [8.316, 2.011, 11.046], [2.641, 2.625, 11.809], [10.213, 9.863, 7.645], [10.289, 5.06, 11.367], [0.558, 3.86, 10.635], [1.187, 9.284, 5.568], [5.444, 6.0, 9.773], [3.092, 2.325, 13.346], [9.506, 5.06, 7.899], [9.548, 6.083, 10.359], [2.592, 6.104, 12.063], [5.422, 9.258, 8.485], [1.712, 4.614, 7.625], [3.032, 2.526, 6.892], [6.487, 8.022, 6.436], [5.645, 2.652, 6.374], [3.846, 6.243, 9.961], [9.346, 2.083, 6.348], [3.34, 6.514, 8.465], [2.411, 8.58, 6.439], [6.914, 4.845, 7.633], [6.994, 0.613, 12.793], [8.411, 7.38, 8.172], [9.228, 10.158, 11.919], [1.28, 9.64, 12.518], [1.465, 2.523, 10.661], [0.404, 7.352, 8.568], [8.251, 6.157, 5.849], [1.647, 2.975, 7.647], [6.047, 0.08, 6.283], [1.413, 10.166, 14.069], [5.942, 1.275, 8.619], [7.763, 3.481, 11.458], [10.173, 9.781, 6.024], [5.681, 10.451, 9.57], [8.738, 3.546, 5.865], [4.644, 10.487, 10.748], [0.667, 8.96, 8.589], [6.646, 3.265, 12.635], [0.511, 9.416, 10.096], [3.112, 3.485, 14.454], [5.215, 1.672, 20.427], [1.952, 4.42, 23.03], [8.949, 4.414, 23.036], [0.2, 0.279, 22.738], [0.205, 7.004, 24.131], [7.291, 7.906, 20.46], [5.532, 9.387, 20.896], [7.203, 5.529, 22.751], [8.958, 10.361, 18.541], [7.203, 0.28, 22.745], [5.454, 5.86, 24.562], [0.184, 3.001, 22.547], [3.701, 1.751, 24.131], [8.934, 3.822, 20.646], [1.95, 0.611, 24.548], [1.99, 5.558, 16.838], [5.449, 3.048, 24.515], [3.64, 6.848, 18.74], [1.96, 8.304, 24.494], [3.719, 8.253, 22.542], [0.196, 1.752, 24.13], [8.844, 4.313, 17.161], [3.71, 7.006, 24.13], [0.461, 4.02, 18.841], [8.956, 8.301, 24.508], [0.072, 6.55, 18.704], [1.956, 5.864, 24.554], [1.944, 3.05, 24.497], [5.455, 9.666, 23.026], [0.115, 7.933, 20.428], [8.952, 0.606, 24.556], [3.705, 0.28, 22.736], [5.46, 8.302, 24.506], [6.957, 2.792, 20.467], [5.629, 0.034, 19.042], [5.455, 4.415, 23.039], [1.826, 9.378, 20.937], [3.738, 3.033, 20.464], [1.975, 4.239, 20.904], [5.359, 5.588, 18.858], [5.447, 0.606, 24.554], [7.284, 9.212, 18.909], [1.918, 6.917, 20.507], [7.199, 1.752, 24.138], [5.504, 1.565, 17.718], [8.951, 9.665, 23.029], [3.609, 9.847, 19.212], [8.958, 5.858, 24.56], [3.709, 3.001, 22.55], [1.915, 0.826, 17.371], [3.707, 5.528, 22.746], [1.731, 0.164, 19.195], [8.996, 9.336, 20.837], [5.418, 4.227, 20.937], [6.86, 4.009, 18.881], [8.943, 3.049, 24.514], [7.197, 2.999, 22.553], [1.953, 9.67, 23.023], [8.947, 6.708, 20.669], [0.202, 5.526, 22.745], [3.686, 8.149, 20.377], [2.164, 1.755, 20.361], [0.364, 2.866, 20.433], [7.582, 1.235, 19.387], [0.255, 9.233, 18.77], [8.772, 1.159, 16.925], [1.983, 5.551, 18.942], [5.466, 6.912, 20.435], [0.199, 8.251, 22.545], [7.208, 7.006, 24.137], [8.96, 5.224, 18.911], [7.209, 8.25, 22.548], [4.622, 1.645, 13.371], [3.604, 5.358, 15.506], [3.245, 6.28, 13.506], [5.368, 5.839, 16.79], [4.597, 9.062, 12.756], [0.641, 8.014, 16.492], [6.637, 8.975, 14.867], [8.262, 10.356, 15.095], [10.46, 10.262, 14.733], [4.075, 0.434, 16.028], [6.782, 1.912, 14.972], [7.238, 2.701, 17.085], [0.52, 2.758, 16.53], [6.723, 7.968, 16.828], [3.708, 4.226, 18.828], [5.29, 9.321, 17.431], [10.336, 1.235, 19.408], [8.751, 9.033, 16.806]]}, "structure_after_r2SCAN": {"cell_angstrom": [10.5, 10.5, 30.0], "elements": "O O O O O O Si Si Si O O O Si O Si Si Si Si O O O O O Si O O O Si O O Si O O O Si O O O Si O O Si O O O O O Si Si O Si O O O O O Si O O Si O Si O Si Si Si O O Si O O O O Hf Hf O Hf Hf O O Hf O O O Hf O O O O O O O Hf O Hf O O O O O Hf Hf O O O Hf Hf Hf O Hf O Hf O O O Hf O Hf O O O O O Hf O O O O O Hf O O Hf O Hf O O O Hf O O Hf Hf O O Y O O Ba Ba O Y O Ba O Y Ba Y O O O O", "tags": "110011000000110100011000011101011011011011000001000010111000010101010111122221121222212121222121212221222112111121121212212111122212111111112212111111111111111111", "positions_angstrom": [[0.899, 5.862, 12.164], [3.126, 5.047, 10.874], [2.245, 6.961, 6.225], [9.739, 0.756, 5.438], [0.463, 1.312, 11.149], [7.17, 10.16, 10.226], [4.377, 3.445, 7.006], [8.325, 4.834, 6.786], [2.793, 5.748, 7.153], [3.972, 4.904, 6.374], [1.731, 2.239, 9.076], [9.006, 8.667, 5.766], [6.114, 1.905, 13.398], [2.307, 9.178, 14.771], [6.05, 4.673, 9.014], [7.868, 0.474, 11.397], [5.438, 9.182, 6.842], [8.047, 7.608, 6.563], [8.058, 1.578, 7.209], [1.966, 1.178, 13.907], [3.232, 7.356, 11.053], [2.16, 9.079, 7.975], [0.265, 2.458, 7.014], [9.608, 6.411, 8.797], [4.755, 3.789, 8.566], [7.074, 4.092, 10.126], [7.094, 6.561, 18.53], [0.211, 10.255, 11.397], [3.973, 8.956, 6.167], [8.946, 4.356, 12.106], [6.451, 1.424, 7.086], [8.272, 1.999, 11.036], [2.547, 2.637, 11.769], [10.213, 9.863, 7.645], [10.233, 5.045, 11.344], [0.48, 3.859, 10.572], [1.187, 9.284, 5.568], [5.432, 5.992, 9.781], [2.982, 2.309, 13.296], [9.506, 5.06, 7.899], [9.5, 6.091, 10.356], [2.539, 6.107, 12.028], [5.422, 9.258, 8.485], [1.712, 4.614, 7.625], [3.032, 2.526, 6.892], [6.487, 8.022, 6.436], [5.645, 2.652, 6.374], [3.831, 6.237, 9.963], [9.346, 2.083, 6.348], [3.34, 6.514, 8.465], [2.411, 8.58, 6.439], [6.914, 4.845, 7.633], [6.904, 0.604, 12.733], [8.411, 7.38, 8.172], [9.164, 10.143, 11.899], [1.217, 9.63, 12.475], [1.384, 2.519, 10.634], [0.404, 7.352, 8.568], [8.251, 6.157, 5.849], [1.647, 2.975, 7.647], [6.047, 0.08, 6.283], [1.291, 10.156, 14.027], [5.942, 1.275, 8.619], [7.722, 3.462, 11.453], [10.173, 9.781, 6.024], [5.664, 10.452, 9.565], [8.738, 3.546, 5.865], [4.63, 10.496, 10.738], [0.667, 8.96, 8.589], [6.572, 3.242, 12.592], [0.463, 9.418, 10.08], [3.003, 3.479, 14.386], [4.984, 1.666, 20.292], [1.697, 4.408, 22.872], [8.694, 4.402, 22.878], [-0.054, 0.266, 22.58], [-0.049, 6.991, 23.973], [7.05, 7.905, 20.305], [5.287, 9.384, 20.735], [6.949, 5.517, 22.593], [8.741, 10.336, 18.414], [6.949, 0.268, 22.587], [5.2, 5.848, 24.404], [-0.07, 2.988, 22.389], [3.447, 1.738, 23.973], [8.689, 3.813, 20.499], [1.696, 0.598, 24.39], [1.728, 5.514, 16.709], [5.194, 3.036, 24.357], [3.381, 6.844, 18.599], [1.706, 8.291, 24.336], [3.465, 8.24, 22.384], [-0.058, 1.74, 23.972], [8.608, 4.307, 17.034], [3.456, 6.994, 23.972], [0.212, 4.001, 18.698], [8.701, 8.289, 24.35], [-0.166, 6.533, 18.576], [1.702, 5.852, 24.396], [1.689, 3.038, 24.339], [5.201, 9.653, 22.868], [-0.122, 7.925, 20.278], [8.697, 0.593, 24.398], [3.45, 0.268, 22.578], [5.206, 8.29, 24.348], [6.71, 2.792, 20.32], [5.392, 0.027, 18.9], [5.2, 4.402, 22.88], [1.578, 9.371, 20.773], [3.5, 3.016, 20.308], [1.736, 4.231, 20.739], [5.126, 5.587, 18.741], [5.192, 0.593, 24.395], [7.045, 9.218, 18.754], [1.671, 6.904, 20.378], [6.945, 1.74, 23.98], [5.249, 1.601, 17.623], [8.696, 9.652, 22.87], [3.37, 9.848, 19.053], [8.704, 5.846, 24.402], [3.455, 2.989, 22.391], [1.67, 0.867, 17.231], [3.453, 5.515, 22.588], [1.492, 0.165, 19.034], [8.753, 9.339, 20.66], [5.166, 4.225, 20.775], [6.628, 4.022, 18.747], [8.688, 3.036, 24.355], [6.943, 2.986, 22.394], [1.699, 9.657, 22.864], [8.704, 6.707, 20.533], [-0.053, 5.514, 22.587], [3.432, 8.149, 20.222], [1.925, 1.755, 20.185], [0.123, 2.847, 20.285], [7.36, 1.273, 19.19], [0.038, 9.214, 18.603], [8.604, 1.12, 16.79], [1.734, 5.528, 18.832], [5.218, 6.92, 20.287], [-0.055, 8.239, 22.387], [6.953, 6.993, 23.979], [8.712, 5.212, 18.785], [6.955, 8.238, 22.389], [4.505, 1.625, 13.285], [3.415, 5.356, 15.474], [3.179, 6.298, 13.468], [5.161, 5.878, 16.683], [4.533, 9.035, 12.787], [0.41, 7.946, 16.342], [6.479, 8.933, 14.702], [8.119, 10.318, 14.996], [10.316, 10.244, 14.635], [3.85, 0.508, 15.952], [6.613, 1.871, 14.912], [7.057, 2.645, 17.021], [0.296, 2.825, 16.369], [6.492, 7.958, 16.687], [3.473, 4.215, 18.668], [5.067, 9.341, 17.263], [10.092, 1.207, 19.298], [8.538, 8.988, 16.675]]}, "run_times": ["melt and quench of 2 cells with the learned potential PET-MAD, 64 runs (162 atoms): 2,029 to 4,530 s each on 4 vCPUs (AMD EPYC, Intel Xeon).", "r²SCAN relaxation, 128 runs (162 atoms): 105 to 1,453 s each on 16 vCPUs (AMD EPYC, Intel Xeon).", "HSE06 single point, 4 runs (162 atoms): 361 to 460 s each on 16 vCPUs (AMD EPYC)."]}